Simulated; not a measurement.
{"formula": "La2PdGa3", "space_group": "P6_3/mmc", "property": "relaxed structure and formation energy", "method": {"name": "r²SCAN", "program": "dft", "known_error": "On alloys and other crystals with few anions or none in our tests, it missed measured formation enthalpies by 0.05 eV per atom and volumes by 1.5% on average. Its competing phases and elements may have used any of our builds. Put on one zero, their energies agreed within 0.13 meV per atom in nine of ten, but about one magnetic run in fifty ended in another state."}, "notes": ["A learned potential took the relaxation's first steps, and DFT finished it. No distortion of lower symmetry was looked for, except any that an order of spins or orbitals brings, so the crystal may be unstable against one.", "The hull is built from a list of measured and predicted phases of these elements, in the same method. Most of those were relaxed by a learned potential and then loosely by DFT, which in a few left the potential's cell as it was.", "In our tests the cohesive energies of 22 transition metals missed by 0.4 eV per atom on average, and a compound carries its elements' errors in proportion.", "The states at the Fermi level are averaged over about 0.1 eV.", "The formation energy is relative to double hcp La, fcc Pd (ferromagnetic in r²SCAN, unlike the real metal; the moments lower that metal by about 10 meV per Pd atom) and α-Ga."], "values": {"formation_energy_eV_per_atom": -0.749, "energy_above_hull_meV_per_atom": 106, "cohesive_energy_eV_per_atom": 4.16, "band_gap_eV": 0.0, "states_at_fermi_level_per_eV_per_atom": 0.44, "unenhanced_sommerfeld_coefficient_mJ_per_K2_per_mol_of_atoms": 1.04, "density_g_per_cm3": 7.82, "volume_Å3_per_atom": 21.0, "magnetic_order": "none", "dimensions_of_bonding": 3, "is_polar": false, "nearest_neighbours_Å": {"Pd–Ga": 2.7, "La–La": 3.14}, "neighbours": {"La": "4 La (1 at 3.14 and 3 at 3.55 Å), 9 Ga (3 at 3.26 and 6 at 3.29 Å) and 3 Pd at 3.40 Å", "Pd": "6 Ga at 2.70 Å and 6 La at 3.40 Å [icosahedron]", "Ga": "2 Pd at 2.70 Å, 4 Ga (2 at 2.80 and 2 at 2.99 Å) and 6 La (2 at 3.26 and 4 at 3.29 Å) [icosahedron]"}, "lowest_mixture_of_other_formulas": [{"formula": "LaGa2", "space_group": "P6/mmm", "share_of_atoms": 0.5, "formation_energy_eV_per_atom": -0.819, "structure_is_from": "the Materials Project"}, {"formula": "LaPdGa", "space_group": "Pnma", "share_of_atoms": 0.5, "formation_energy_eV_per_atom": -0.89, "structure_is_by_analogy": true}], "energy_above_that_mixture_meV_per_atom": 106}, "structure": {"cell": {"a": 5.79, "c": 8.678}, "sites": [["La", "4f", "1/3", "2/3", 0.069], ["Pd", "2a", 0, 0, 0], ["Ga", "6h", 0.839, 0.678, 0.25]], "relaxed_in": "r²SCAN", "before_relaxation": {"source": "a calculated one from the Alexandria database", "space_group": "P6_3/mmc", "cell": {"a": 5.791, "c": 8.776}, "sites": [["La", "4f", "1/3", "2/3", 0.0689], ["Pd", "2a", 0, 0, 0], ["Ga", "6h", 0.8364, 0.6728, 0.25]]}}, "notes_on_the_results": {"notes": ["Another structure of this formula, one from Alexandria in space group Fmmm, lies 68 meV per atom below the crystal. That structure has a formation energy of −0.817 eV per atom and 23.4 Å³ per atom, and is listed with 12 atoms in its primitive cell. On its own mesh of k-points, that structure's gap is zero in r²SCAN.", "No lower state came from starting with parallel or opposed spins."]}, "run_times": {"relaxation_and_ground_state": ["The learned potential PET-MAD, first guess at the structure, which DFT may not use (12 atoms): 14 s on 4 vCPUs (AMD EPYC).", "r²SCAN single point, 9 runs (12 atoms): from 11 s (144 k-points, light settings) to 35 s (144 k-points, spin-polarised, light settings) on 4 vCPUs (Intel Xeon), summing to 3.8 min.", "r²SCAN single point, 2 runs (24 atoms, 72 k-points, spin-polarised, light settings): 30 to 38 s each on 16 vCPUs (Intel Xeon).", "r²SCAN relaxation (12 atoms, 245 k-points, 6 steps): 11 s on 16 vCPUs (Intel Xeon).", "r²SCAN single point with band energies (12 atoms, 245 k-points, bands at 95 k-points): 11 s on 16 vCPUs (AMD EPYC).", "Together these used 40 vCPU-minutes."]}}